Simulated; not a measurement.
{"formula": "YOs2", "space_group": "P6_3/mmc", "property": "surface energy and work function", "of": {"face": "(1 0 -1 1)", "terminations": ["Os, with YOs at 0.39 Å beneath it as cut", "YOs, with Y at 0.69 Å beneath it as cut"]}, "method": {"name": "r²SCAN on a slab", "program": "dft", "known_error": "In our r²SCAN tests, work functions were 0.2 eV too low on average and up to 0.7 (37 faces of 16 crystals), and five elements' mean surface energies within 21% of measurement; compounds' are untested."}, "notes": ["The surface stress is rough: in our test on one face of a metal, it went from 0.8 to 1.9 N/m with the mesh and the thickness.", "The slab's two sides differ, so its energy and stress are their means, and any pair of numbers is in the order of the terminations.", "The slab is bare and stoichiometric. A learned potential (PET-OMat) chose its cut and starting positions, from which r²SCAN relaxed it, with its middle held. A reconstruction may have been missed, and no other thickness was tried.", "The values leave out spin–orbit coupling."], "caution": "The crystal's structure or ground state is in some doubt; see the notes after the results.", "structure": {"cell": {"a": 5.27, "c": 8.915}, "sites": [["Y", "4f", "1/3", "2/3", 0.0657], ["Os", "2a", 0, 0, 0], ["Os", "6h", 0.8289, 0.6578, 0.25]], "relaxed_in": "r²SCAN", "starting_structure": "a calculated one from the Materials Project", "slab": {"atoms": 36, "thickness_A": 12.2, "surface_cell": {"a": 5.27, "b": 10.36, "gamma": 75.3}}}, "values": {"mean_surface_energy_J_per_m2": 2.31, "work_function_eV": [3.52, 2.95], "mean_tensile_surface_stress_averaged_over_directions_N_per_m": 3.1, "outer_atoms_move_out_from_slab_middle_A": [{"Os": -0.36}, {"Y": -0.05, "Os": -0.28}]}, "ground_state": {"method": "r²SCAN", "program": "dft", "energy_above_hull_meV_per_atom": 0, "magnetic_order": "none"}, "notes_on_the_results": {"notes": ["The cut breaks 32.2 Y–Os (3.10 to 3.11 Å), 17.1 Os–Os (2.70 to 2.72 Å) and 9.5 Y–Y (3.26 to 3.29 Å) bonds per nm², for the two new faces together.", "Another cut of this face gives 2.27 J/m².", "The remaining notes are on the crystal's structure and ground state.", "Learned potentials relaxed some other structures of this formula and put them higher, and DFT didn't calculate them, so one may still be lower."]}, "run_times": {"this_property": ["The learned potential PET-OMat, first guess at the structure, which DFT may not use (12 atoms): 13 s on 4 vCPUs (Intel Xeon).", "The learned potential PET-OMat, screening and relaxations of candidate slabs, 4 runs (at most 112 atoms): from 40 s (1 face) to 3.2 min (12 faces) on 16 vCPUs (AMD EPYC), summing to 6.4 min.", "r²SCAN relaxation in a fixed cell, 5 runs (cell with vacuum): from 43 s (24 atoms, 49 k-points, 6 steps) to 6.1 min (72 atoms, 16 k-points, 9 steps) on 16 vCPUs (Intel Xeon), summing to 15 min.", "r²SCAN single point, 10 runs: from 13 s (12 atoms, 968 k-points) to 5.4 min (72 atoms, 36 k-points, cell with vacuum) on 16 vCPUs (Intel Xeon), summing to 21 min.", "Together these used 11 vCPU-hours.", "These runs were for 5 cuts of its faces together."]}}